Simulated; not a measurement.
{"material": "amorphous SiO₂/largely crystalline HfO₂ with an oxide layer of 75% Mg and 25% V", "family": "dipole layers between amorphous silica and largely crystalline hafnia", "design": {"dopant": "V", "codopant": "Mg", "share": 75}, "added_cations_1e14_per_cm2": {"Mg": 5.44, "V": 1.81}, "method": "Learned potentials made this structure. NEP89 quenched the two films, and PET-MAD relaxed them, and then, with every mass set to 25 u, melted the middle of the stack at 5000 K, held it at 3200 K for 4.5 ps, cooled it to 1400 K in 9 ps and then to 100 K, and relaxed it. r²SCAN at 500 eV (PAW, Γ point, dipole correction) then relaxed it for up to 12 steps, towards 0.12 eV/Å. Atoms tagged 0 stayed where the potentials put them, and those tagged 2 moved as one body. The undoped stacks' and crystalline oxides' values were calculated beforehand in the DFT code, with the same PAW files. A threshold shift is the vacuum step of a blank, which is the same stack with a layer of HfO₂, less this stack's.", "check_against_measurements": "This method missed its check: for six elements, differences between mean shifts were 0.32 V off, where 0.25 was allowed and predicting no change gives 0.44. That supports a large change's direction, and not its size. The other quantities are unchecked. No measured shift was compared for V.", "limits": "There is no silicon channel, gate metal or fixed charge, and the layer was put at the interface by hand. The potentials have no explicit long-range electrostatics. PET-MAD's energies favour large dipoles more than r²SCAN's do, so it probably exaggerates differences between layers. The slab's free faces can set its gap. The melt's height is fixed by an assumed volume for each oxide, which the added thickness mostly repeats.", "note": "This is one small glass. Its step scatters from glass to glass by 0.6 to 1.2 V, depending on the layer, so only the mean of many is a prediction. A state's shares are as the DFT code divides it among the atoms, and another division would give other shares.", "zero_of_the_shifts": "The blank only adds HfO₂ to HfO₂, which should shift nothing, yet its vacuum step lies 0.26 ± 0.05 V from that of the stack with no layer, for an unknown cause. So the zero of these shifts is unsure by about that much, and those from the blank were mostly more negative than the measured ones.", "threshold_shift_of_all_cells_V": {"mean": -0.298, "standard_error": 0.081, "cells": 127, "mean_from_the_stack_with_no_layer": -0.029}, "r2SCAN": {"vacuum_step_hafnia_less_silica_eV": -2.653, "slab_gap_eV": 0.661, "highest_filled_state_shares": {"O": 0.95, "Si": 0.03, "Hf": 0.0, "Mg": 0.01, "V": 0.0}, "lowest_empty_state_shares": {"O": 0.26, "Si": 0.0, "Hf": 0.02, "Mg": 0.0, "V": 0.71}, "threshold_shift_V": 1.685, "largest_force_left_eV_per_angstrom": 0.12, "dopants": {"Mg": {"effective_coordination_number": 4.18, "oxygen_bond_angstrom": 2.056, "share_of_its_oxygens_on_Si": 0.62, "share_of_its_oxygens_on_Hf": 0.43}, "V": {"effective_coordination_number": 4.57, "oxygen_bond_angstrom": 1.775, "share_of_its_oxygens_on_Si": 0.3, "share_of_its_oxygens_on_Hf": 0.5}}, "Si_O_Si_bridges": 39, "oxygens_on_one_Si": 18, "O_O_bonds": 0}, "structure_from_the_learned_potentials": {"cell_angstrom": [10.5, 10.5, 29.0], "elements": "O O O Si O O Si O O Si Si Si O O Si Si O Si O Si O Si Si Si O O Si O Si O O O Si Si O O Si O O Si O O Si O O O O O O O O O O Si O Si Si O O Si O O O O O O O O Si O O O O Hf Hf O O O O O O O O Hf Hf O O Hf O O O Hf O O O O Hf Hf O O O O Hf O Hf O O O Hf O Hf Hf O O O O O Hf Hf Hf O O O Hf Hf O O Hf O Hf O O O Hf O Hf O O O O Hf O Hf O O Mg O O V V O Mg O O O Mg Mg O O O Mg Mg O", "tags": "0110111100111100010000100000110111010111101111010000110011100111100010102121122122212112121111111122221112222122121112211221221112222211211222111111111111111111111", "positions_angstrom": [[9.99, 1.163, 5.572], [8.46, 2.401, 9.298], [0.798, 0.172, 14.263], [6.334, 0.602, 7.362], [10.215, 8.351, 9.561], [7.079, 6.161, 12.566], [7.667, 4.66, 12.416], [0.224, 9.465, 11.904], [8.33, 4.993, 8.065], [7.31, 4.896, 9.329], [10.056, 2.985, 9.36], [5.552, 7.284, 9.853], [8.966, 0.031, 10.353], [0.098, 4.577, 15.773], [10.016, 8.405, 7.953], [2.273, 7.023, 7.182], [2.165, 5.665, 6.284], [7.067, 7.754, 12.213], [5.89, 4.426, 8.648], [10.462, 2.546, 6.361], [2.137, 4.033, 8.353], [7.879, 7.685, 6.139], [3.629, 5.396, 11.485], [8.198, 4.75, 6.448], [9.816, 9.944, 7.452], [5.176, 10.099, 6.81], [4.969, 8.501, 7.032], [7.59, 0.715, 6.343], [3.471, 3.109, 13.368], [6.928, 6.491, 9.555], [8.616, 7.689, 7.576], [3.999, 3.911, 12.021], [9.169, 4.781, 15.0], [9.558, 9.138, 10.831], [2.608, 6.528, 8.707], [7.808, 4.398, 10.806], [9.007, 10.452, 6.127], [2.097, 5.178, 10.874], [5.885, 8.179, 11.173], [7.748, 0.998, 9.884], [4.29, 1.721, 13.503], [3.49, 7.952, 6.587], [6.32, 9.46, 14.789], [8.483, 8.187, 11.582], [2.888, 1.173, 17.913], [3.862, 3.891, 14.766], [8.546, 9.016, 5.375], [8.694, 6.287, 15.363], [6.987, 0.029, 8.727], [0.841, 7.789, 7.231], [8.214, 6.169, 5.605], [1.482, 3.083, 6.0], [4.535, 6.107, 10.383], [0.504, 9.274, 13.461], [6.249, 7.796, 6.294], [5.566, 3.624, 7.249], [1.624, 5.215, 9.302], [6.764, 8.44, 13.634], [0.167, 2.695, 10.787], [2.477, 4.132, 6.768], [10.492, 2.224, 7.944], [6.611, 3.643, 13.146], [6.743, 1.327, 11.039], [9.835, 8.513, 14.255], [10.354, 7.433, 17.517], [5.664, 2.043, 7.562], [4.088, 3.887, 6.621], [4.992, 8.235, 8.621], [0.908, 0.171, 15.871], [6.736, 4.058, 6.201], [0.04, 4.742, 9.322], [9.41, 3.754, 6.018], [3.555, 0.458, 21.611], [9.197, 0.495, 19.518], [2.143, 5.715, 22.096], [2.474, 7.45, 17.957], [4.972, 9.169, 19.806], [8.764, 2.216, 23.576], [8.766, 9.212, 23.577], [4.81, 5.48, 19.169], [1.028, 0.465, 21.811], [6.279, 3.966, 21.811], [0.706, 9.216, 23.623], [5.993, 3.91, 15.158], [10.06, 0.464, 23.203], [1.05, 5.737, 13.359], [2.453, 9.283, 19.812], [2.144, 9.214, 22.096], [2.604, 6.575, 15.466], [8.765, 5.716, 23.578], [7.79, 7.451, 17.949], [8.811, 3.968, 19.53], [7.845, 0.486, 18.057], [2.133, 9.717, 16.446], [2.445, 5.732, 20.025], [5.297, 0.306, 17.97], [3.775, 7.43, 19.464], [6.454, 2.042, 18.188], [8.807, 7.459, 21.619], [3.514, 9.212, 23.569], [8.808, 0.46, 21.62], [0.705, 2.216, 23.624], [1.097, 8.97, 18.15], [7.664, 9.22, 19.964], [6.398, 5.884, 18.008], [6.28, 0.467, 21.811], [3.554, 3.962, 21.613], [1.026, 3.965, 21.808], [4.807, 7.465, 23.198], [7.998, 3.781, 15.452], [7.395, 9.216, 22.104], [2.142, 2.216, 22.096], [7.706, 2.14, 20.002], [5.953, 2.215, 23.624], [10.08, 5.487, 19.133], [2.013, 3.823, 17.898], [1.894, 8.431, 13.58], [4.807, 0.464, 23.196], [10.06, 3.964, 23.202], [9.045, 8.103, 16.005], [2.297, 2.247, 19.996], [1.029, 7.464, 21.81], [6.28, 7.466, 21.813], [3.404, 4.021, 19.508], [4.807, 3.964, 23.197], [5.954, 5.714, 23.625], [7.291, 3.968, 18.147], [6.502, 9.217, 18.31], [5.16, 7.657, 17.841], [7.394, 2.216, 22.103], [3.512, 2.213, 23.566], [3.514, 5.716, 23.568], [0.707, 5.714, 23.623], [10.059, 7.464, 23.202], [0.646, 0.488, 18.674], [9.113, 7.266, 19.476], [3.556, 7.46, 21.611], [4.862, 2.409, 19.412], [10.12, 9.03, 19.6], [8.804, 3.963, 21.62], [7.394, 5.716, 22.105], [5.954, 9.217, 23.624], [3.921, 0.425, 19.533], [7.615, 5.797, 19.974], [10.183, 9.858, 16.612], [1.68, 3.499, 15.392], [5.813, 5.519, 16.206], [4.779, 9.38, 15.321], [2.255, 6.735, 13.824], [1.451, 2.013, 18.234], [1.852, 3.061, 13.448], [6.136, 1.615, 12.74], [3.632, 6.367, 12.79], [6.495, 0.49, 14.33], [10.114, 2.521, 19.056], [3.58, 8.147, 16.292], [0.865, 5.64, 17.518], [9.136, 4.548, 13.246], [1.04, 1.754, 16.34], [5.624, 2.386, 16.365], [0.61, 3.951, 12.184], [4.73, 0.907, 15.285], [7.24, 9.081, 16.116]]}, "structure_after_r2SCAN": {"cell_angstrom": [10.5, 10.5, 29.0], "elements": "O O O Si O O Si O O Si Si Si O O Si Si O Si O Si O Si Si Si O O Si O Si O O O Si Si O O Si O O Si O O Si O O O O O O O O O O Si O Si Si O O Si O O O O O O O O Si O O O O Hf Hf O O O O O O O O Hf Hf O O Hf O O O Hf O O O O Hf Hf O O O O Hf O Hf O O O Hf O Hf Hf O O O O O Hf Hf Hf O O O Hf Hf O O Hf O Hf O O O Hf O Hf O O O O Hf O Hf O O Mg O O V V O Mg O O O Mg Mg O O O Mg Mg O", "tags": "0110111100111100010000100000110111010111101111010000110011100111100010102121122122212112121111111122221112222122121112211221221112222211211222111111111111111111111", "positions_angstrom": [[9.99, 1.163, 5.572], [8.442, 2.438, 9.272], [0.887, 0.517, 14.034], [6.334, 0.602, 7.362], [10.234, 8.379, 9.551], [7.12, 6.286, 12.565], [7.719, 4.793, 12.361], [0.37, 9.62, 11.744], [8.33, 4.993, 8.065], [7.31, 4.896, 9.329], [10.046, 2.991, 9.348], [5.594, 7.332, 9.842], [8.949, 0.097, 10.356], [0.139, 4.878, 15.644], [10.016, 8.405, 7.953], [2.273, 7.023, 7.182], [2.165, 5.665, 6.284], [7.151, 7.875, 12.172], [5.89, 4.426, 8.648], [10.462, 2.546, 6.361], [2.137, 4.033, 8.353], [7.879, 7.685, 6.139], [3.619, 5.482, 11.446], [8.198, 4.75, 6.448], [9.816, 9.944, 7.452], [5.176, 10.099, 6.81], [4.969, 8.501, 7.032], [7.59, 0.715, 6.343], [3.457, 3.297, 13.32], [6.942, 6.496, 9.56], [8.616, 7.689, 7.576], [4.063, 4.013, 11.962], [9.226, 5.092, 14.873], [9.62, 9.228, 10.788], [2.608, 6.528, 8.707], [7.872, 4.451, 10.789], [9.007, 10.452, 6.127], [2.095, 5.212, 10.856], [5.968, 8.261, 11.13], [7.724, 1.038, 9.858], [4.219, 1.894, 13.513], [3.49, 7.952, 6.587], [6.38, 9.717, 14.644], [8.598, 8.261, 11.593], [3.008, 1.559, 17.678], [3.881, 4.15, 14.672], [8.546, 9.016, 5.375], [8.799, 6.628, 15.19], [6.987, 0.029, 8.727], [0.841, 7.789, 7.231], [8.214, 6.169, 5.605], [1.482, 3.083, 6.0], [4.544, 6.199, 10.384], [0.661, 9.569, 13.304], [6.249, 7.796, 6.294], [5.566, 3.624, 7.249], [1.623, 5.226, 9.279], [6.857, 8.64, 13.557], [0.146, 2.709, 10.782], [2.477, 4.132, 6.768], [10.492, 2.224, 7.944], [6.641, 3.788, 13.062], [6.69, 1.404, 10.976], [9.987, 8.834, 14.11], [10.514, 7.828, 17.287], [5.664, 2.043, 7.562], [4.088, 3.887, 6.621], [4.992, 8.235, 8.621], [0.984, 0.553, 15.643], [6.736, 4.058, 6.201], [0.042, 4.759, 9.328], [9.41, 3.754, 6.018], [3.719, 0.869, 21.37], [9.321, 0.877, 19.274], [2.306, 6.126, 21.854], [2.649, 7.893, 17.741], [5.115, 9.584, 19.583], [8.927, 2.627, 23.334], [8.929, 9.623, 23.335], [4.965, 5.857, 18.958], [1.191, 0.876, 21.569], [6.442, 4.377, 21.57], [0.87, 9.627, 23.381], [6.007, 4.259, 14.99], [10.223, 0.875, 22.961], [0.916, 6.145, 13.172], [2.592, 9.701, 19.592], [2.308, 9.626, 21.855], [2.43, 6.727, 15.397], [8.928, 6.127, 23.336], [7.95, 7.829, 17.74], [8.97, 4.369, 19.286], [7.974, 0.893, 17.822], [2.228, 10.118, 16.208], [2.597, 6.134, 19.783], [5.419, 0.691, 17.71], [3.945, 7.822, 19.235], [6.593, 2.439, 17.976], [8.971, 7.87, 21.377], [3.677, 9.624, 23.328], [8.971, 0.871, 21.378], [0.869, 2.627, 23.382], [1.237, 9.379, 17.93], [7.814, 9.648, 19.73], [6.539, 6.268, 17.77], [6.443, 0.878, 21.569], [3.718, 4.373, 21.371], [1.19, 4.376, 21.566], [4.971, 7.876, 22.956], [7.998, 4.173, 15.347], [7.559, 9.627, 21.862], [2.306, 2.627, 21.854], [7.878, 2.539, 19.771], [6.117, 2.626, 23.383], [10.243, 5.875, 18.884], [2.165, 4.213, 17.616], [2.054, 8.727, 13.527], [4.97, 0.875, 22.955], [10.223, 4.375, 22.96], [9.151, 8.45, 15.822], [2.426, 2.673, 19.753], [1.192, 7.875, 21.568], [6.444, 7.877, 21.571], [3.538, 4.423, 19.255], [4.971, 4.376, 22.955], [6.118, 6.125, 23.383], [7.423, 4.359, 17.949], [6.635, 9.608, 18.085], [5.336, 8.018, 17.674], [7.558, 2.627, 21.861], [3.676, 2.624, 23.325], [3.678, 6.127, 23.326], [0.871, 6.125, 23.381], [10.223, 7.875, 22.96], [0.777, 0.881, 18.472], [9.284, 7.642, 19.242], [3.72, 7.872, 21.37], [5.0, 2.794, 19.196], [10.262, 9.417, 19.372], [8.968, 4.374, 21.378], [7.558, 6.127, 21.863], [6.117, 9.628, 23.382], [4.052, 0.824, 19.289], [7.788, 6.19, 19.751], [10.27, 10.26, 16.417], [1.819, 3.918, 15.328], [5.821, 5.893, 16.023], [4.858, 9.587, 15.197], [2.186, 6.977, 13.715], [1.556, 2.412, 18.0], [1.848, 3.399, 13.391], [6.054, 1.817, 12.639], [3.563, 6.451, 12.76], [6.508, 0.747, 14.214], [10.278, 2.931, 18.79], [3.598, 8.385, 16.032], [1.01, 6.041, 17.182], [9.198, 4.725, 13.159], [1.121, 2.126, 16.148], [5.707, 2.754, 16.198], [0.555, 4.084, 12.074], [4.778, 1.146, 15.297], [7.346, 9.431, 15.959]]}, "run_times": ["melt and quench of 2 cells with the learned potential PET-MAD, 64 runs (163 atoms): 3,228 to 6,364 s each on 4 vCPUs (AMD EPYC, Intel Xeon).", "r²SCAN relaxation, 128 runs (163 atoms): 107 to 753 s each on 16 vCPUs (AMD EPYC, Intel Xeon).", "HSE06 single point, 4 runs (163 atoms): 547 to 902 s each on 16 vCPUs (AMD EPYC, Intel Xeon)."]}